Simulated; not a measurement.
{"formula": "TaIr2", "space_group": "Cmmm", "property": "electric field gradients and quadrupole couplings", "method": {"name": "r²SCAN", "program": "dft", "known_error": "These runs use's own PAW data, which differ from the ground state's."}, "notes": ["The gradients are for atoms at rest. Vzz is the tensor's principal value of largest size. A coupling is the size of eQVzz/h, for the isotope's tabulated quadrupole moment Q (Stone, IAEA, INDC(NDS)-0833, 2021). A site's number counts its element's sites in the structure's order.", "Spin–orbit coupling is left out, which can move the gradients at and beside Ta and Ir. In our tests it moved some heavy elements' by next to nothing, and Bi's in Bi₂Se₃ by over half."], "caution": "Some of these results are doubtful; see the notes after them.", "structure": {"cell": {"a": 3.924, "b": 12.035, "c": 3.866}, "sites": [["Ta", "4i", 0, 0.3434, 0], ["Ir", "2a", 0, 0, 0], ["Ir", "2c", 0.5, 0, 0.5], ["Ir", "4j", 0, 0.1657, 0.5]], "relaxed_in": "r²SCAN", "starting_structure": "a calculated one from the Open Quantum Materials Database"}, "values": {"sites": {"Ta": {"Vzz_1e21_V_per_m2": -2.55, "asymmetry": 0.64, "isotope": "181Ta", "quadrupole_coupling_size_MHz": 195, "highest_NQR_line_MHz": 40.1}, "Ir1": {"Vzz_1e21_V_per_m2": -5.59, "asymmetry": 0.31, "Vzz_axis": "along a", "isotope": "191Ir", "quadrupole_coupling_size_MHz": 110, "highest_NQR_line_MHz": 56.1}, "Ir2": {"Vzz_1e21_V_per_m2": -3.17, "asymmetry": 0.59, "Vzz_axis": "along c", "isotope": "191Ir", "quadrupole_coupling_size_MHz": 62.6, "highest_NQR_line_MHz": 33.0}, "Ir3": {"Vzz_1e21_V_per_m2": -3.95, "asymmetry": 0.3, "Vzz_axis": "along c", "isotope": "191Ir", "quadrupole_coupling_size_MHz": 78.0, "highest_NQR_line_MHz": 39.6}}}, "ground_state": {"method": "r²SCAN", "program": "dft", "energy_above_hull_meV_per_atom": 0, "magnetic_order": "none"}, "notes_on_the_results": {"notes": ["By Löwdin's projections in the DFT code, Ir1's d orbitals hold 7.92 electrons, and dxy + dx²−y² − (dxz + dyz)/2 − dz² is +0.01, with z along the axis of Vzz; Ir2's d orbitals hold 7.93 electrons, and dxy + dx²−y² − (dxz + dyz)/2 − dz² is −0.02, with z along the axis of Vzz; Ir3's d orbitals hold 7.92 electrons, and dxy + dx²−y² − (dxz + dyz)/2 − dz² is −0.06, with z along the axis of Vzz. These counts move charge from anions to cations, so they compare only between sites with like neighbours, and to about 0.03 electron. A positive imbalance makes Vzz more positive, but uneven p orbitals, which aren't counted, often outweigh it.", "The gradient at Ir1, Ir2 and Ir3 is less sure than the known error says.", "At Ta, a coarser mesh of k-points may change the gradient by up to a quarter, or by 0.04 × 10²¹ V/m² where it is small."]}, "run_times": {"this_property": ["r²SCAN single point with electric field gradients (6 atoms, 4,116 k-points): 1.9 min on 4 vCPUs (Intel Xeon).", "r²SCAN single point with electric field gradients on a coarser k-mesh as a check (6 atoms, 2,080 k-points): 1.8 min on 4 vCPUs (Intel Xeon).", "r²SCAN single point (6 atoms, 972 k-points): 16 s on 4 vCPUs (AMD EPYC).", "Together these used 16 vCPU-minutes."]}}